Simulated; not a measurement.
{"formula": "La2PtCuGe2", "space_group": "P-6m2", "property": "plasma frequency and Fermi velocity", "method": {"name": "r²SCAN", "program": "The DFT code and BoltzTraP2 26.3.1", "known_error": "In our tests on 28 metals, its plasma frequencies missed the measured ones by 13% in the median and were mostly too high, most of all in the magnets Fe and FeSn, at 1.7 and 2.6 times the measured."}, "notes": ["BoltzTraP2 interpolated the bands from 288 irreducible k-points. The sums over the Fermi surface are at 300 K, without spin–orbit coupling. The plasma frequency is Drude's, unscreened. All electrons are taken to have one mean free path λ, which isn't calculated. Correlations that make electrons heavier are left out."], "values": {"plasma_frequency_eV": 3.04, "rms_fermi_velocity_1e5_m_per_s": 4.19, "resistivity_times_mean_free_path_1e-16_ohm_m2": 26.0, "lowest_plasma_frequency_eV": 0.89, "highest_plasma_frequency_eV": 3.67, "resistivity_times_mean_free_path_along_best_axis_1e-16_ohm_m2": 18.3, "resistivity_times_mean_free_path_along_worst_axis_1e-16_ohm_m2": 167}, "structure": {"cell": {"a": 4.3, "c": 8.505}, "sites": [["La", "2g", 0, 0, 0.2476], ["Pt", "1c", "1/3", "2/3", 0], ["Cu", "1f", "2/3", "1/3", 0.5], ["Ge", "1d", "1/3", "2/3", 0.5], ["Ge", "1e", "2/3", "1/3", 0]], "relaxed_in": "r²SCAN", "starting_structure": "a calculated one from the Open Quantum Materials Database"}, "ground_state": {"method": "r²SCAN", "program": "dft", "energy_above_hull_meV_per_atom": 18, "magnetic_order": "none"}, "notes_on_the_results": {"notes": ["The plasma frequency is 3.67 eV in the ab plane and 0.89 along c, with a root mean square of 3.04. On their own k-mesh, these sums have 0.46 states per eV and atom at the Fermi level.", "The resistivity times λ is 18.3 × 10⁻¹⁶ Ω m² in the ab plane and 167 along c, with a harmonic mean of 26.0."]}, "run_times": {"this_property": ["r²SCAN single point with band energies, 2 runs (6 atoms, 405 k-points): 17 s (bands at 64 k-points) and 21 s (bands at 135 k-points) on 4 vCPUs (AMD EPYC).", "r²SCAN single point with band energies, 3 runs (6 atoms, 405 k-points): from 11 s (bands at 288 k-points) to 23 s (bands at 320 k-points) on 16 vCPUs, summing to 48 s.", "BoltzTraP2, band interpolation and Boltzmann transport, 3 runs (6 atoms, 6 bands): from 5 s (64 irreducible k-points) to 6 s (288 irreducible k-points) on 4 vCPUs (AMD EPYC), summing to 16 s.", "Together these used 16 vCPU-minutes."]}}